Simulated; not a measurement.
{"material": "amorphous Sr₀.₉La₀.₁O₀.₉N₀.₁ on GaN", "family": "amorphous insulators on GaN and silicon carbide", "design": {"channel": "GaN", "host": "Sr", "guest": "La", "share": 0.1, "nitrogen": 0.1}, "what": "one periodic stack of amorphous Sr₀.₉La₀.₁O₀.₉N₀.₁ and GaN(0001), with two interfaces", "formula": "Ga120La5Sr48H18N127O54", "method": "Quenched from the melt with the learned potential PET-MAD, and partly relaxed in r²SCAN with the channel's inner planes held. The barriers use this stack's line-up, HSE06 edges for the channel, and dielectric-dependent PBE0 edges for the vibrating glass. The channel is two mirrored halves, whose backs are capped with hydrogen and face each other across a gap.", "check_against_measurements": {"summary": "Barriers for holes were compared with 18 photoemission values from three groups, mostly of simple oxides on GaN. A change of insulator within one group's values was 0.63 eV off, against 1.03 eV for predicting no change, but among the metal oxides alone it was hardly better than predicting no change. Barriers for electrons failed the same check (1.6 eV off, no better than no change), and oxynitrides, the interface's own dipole and the other properties are unchecked.", "properties": {"barrier for holes": {"bar": "missed, with an error in a change of 0.63 eV, where 0.5 was allowed and predicting no change gives 1.03", "least_change_taken_as_resolved": "0.65 eV"}}, "failed": {"barrier for electrons": "an error in a change of 1.63 eV, against a bar of 0.50 and 1.60 for predicting no change"}}, "caveats": ["By our own rule, a cell is partly crystallised if its cations' strongest Bragg peak is over half a perfect crystal's. Glassy ones have 0.15 to 0.4 of it, and some lie between.", "The hybrid's gaps of these glasses can miss those of real films by about 2 eV either way. Silica's is 9.9 eV against a measured 8.9 (Afanas'ev and Stesmans, 2000), and MgO's barriers on GaN are 2.3 eV for holes and 0.1 for electrons, against a measured 1.2 and 2.8 (Supardan and colleagues, 2019)."], "caution": "Some of these results are doubtful; see the notes after them.", "quench_ps": 13.8, "partly_crystallised": false, "strongest_bragg_peak_of_the_cations": 0.296, "barriers_ev": {"electrons": null, "holes": null}, "r2scan_gap_at_one_k_point_ev": 0.089, "largest_force_left_ev_angstrom": 0.057, "structure_from_learned_potential": {"lattice_angstrom": [[9.567, 5.524, 0.0], [-9.567, 5.524, 0.0], [0.0, 0.0, 54.42]], "sites_fractional": [["Ga", 0.0017, 0.5001, 0.5052], ["Ga", 0.1566, 0.82, 0.5175], ["Ga", 0.0125, 0.0108, 0.5187], ["Ga", 0.166, 0.3452, 0.5171], ["Ga", 0.337, 0.6671, 0.5068], ["Ga", 0.3422, 0.1636, 0.5177], ["Ga", 0.4956, 0.4928, 0.5162], ["Ga", 0.6781, 0.8326, 0.5143], ["Ga", 0.4867, 0.9822, 0.5221], ["Ga", 0.6772, 0.3447, 0.5158], ["Ga", 0.8366, 0.6717, 0.5067], ["Ga", 0.827, 0.1668, 0.519], ["N", 0.1698, 0.6671, 0.5018], ["N", 0.3266, 0.9884, 0.5057], ["N", 0.177, 0.1784, 0.506], ["N", 0.3347, 0.4991, 0.5026], ["N", 0.5073, 0.8341, 0.5042], ["N", 0.5044, 0.3324, 0.5043], ["N", 0.6631, 0.6584, 0.5023], ["N", 0.8417, 0.0076, 0.5053], ["N", 0.6586, 0.1629, 0.5068], ["N", 0.8382, 0.5056, 0.5007], ["N", 0.0034, 0.8404, 0.5039], ["N", 0.9938, 0.3286, 0.5035], ["Ga", 0.1679, 0.6699, 0.4653], ["Ga", 0.3341, 0.9995, 0.4693], ["Ga", 0.1691, 0.1681, 0.4692], ["Ga", 0.3334, 0.4968, 0.4666], ["Ga", 0.5041, 0.838, 0.4673], ["Ga", 0.4998, 0.3322, 0.4683], ["Ga", 0.6632, 0.6652, 0.4664], ["Ga", 0.8362, 0.0025, 0.4688], ["Ga", 0.6649, 0.165, 0.4697], ["Ga", 0.8305, 0.4982, 0.4648], ["Ga", 0.0039, 0.8382, 0.4672], ["Ga", 0.999, 0.3279, 0.467], ["N", 0.0, 0.5, 0.4561], ["N", 0.1667, 0.8333, 0.4561], ["N", 0.0, 0.0, 0.4561], ["N", 0.1667, 0.3333, 0.4561], ["N", 0.3333, 0.6667, 0.4561], ["N", 0.3333, 0.1667, 0.4561], ["N", 0.5, 0.5, 0.4561], ["N", 0.6667, 0.8333, 0.4561], ["N", 0.5, 0.0, 0.4561], ["N", 0.6667, 0.3333, 0.4561], ["N", 0.8333, 0.6667, 0.4561], ["N", 0.8333, 0.1667, 0.4561], ["Ga", 0.0, 0.5, 0.4201], ["Ga", 0.1667, 0.8333, 0.4201], ["Ga", 0.0, 0.0, 0.4201], ["Ga", 0.1667, 0.3333, 0.4201], ["Ga", 0.3333, 0.6667, 0.4201], ["Ga", 0.3333, 0.1667, 0.4201], ["Ga", 0.5, 0.5, 0.4201], ["Ga", 0.6667, 0.8333, 0.4201], ["Ga", 0.5, 0.0, 0.4201], ["Ga", 0.6667, 0.3333, 0.4201], ["Ga", 0.8333, 0.6667, 0.4201], ["Ga", 0.8333, 0.1667, 0.4201], ["N", 0.1667, 0.6667, 0.4084], ["N", 0.3333, 1.0, 0.4084], ["N", 0.1667, 0.1667, 0.4084], ["N", 0.3333, 0.5, 0.4084], ["N", 0.5, 0.8333, 0.4084], ["N", 0.5, 0.3333, 0.4084], ["N", 0.6667, 0.6667, 0.4084], ["N", 0.8333, 1.0, 0.4084], ["N", 0.6667, 0.1667, 0.4084], ["N", 0.8333, 0.5, 0.4084], ["N", 0.0, 0.8333, 0.4084], ["N", 1.0, 0.3333, 0.4084], ["Ga", 0.1667, 0.6667, 0.3724], ["Ga", 0.3333, 1.0, 0.3724], ["Ga", 0.1667, 0.1667, 0.3724], ["Ga", 0.3333, 0.5, 0.3724], ["Ga", 0.5, 0.8333, 0.3724], ["Ga", 0.5, 0.3333, 0.3724], ["Ga", 0.6667, 0.6667, 0.3724], ["Ga", 0.8333, 1.0, 0.3724], ["Ga", 0.6667, 0.1667, 0.3724], ["Ga", 0.8333, 0.5, 0.3724], ["Ga", 0.0, 0.8333, 0.3724], ["Ga", 1.0, 0.3333, 0.3724], ["N", 0.0, 0.5, 0.3606], ["N", 0.1667, 0.8333, 0.3606], ["N", 0.0, 0.0, 0.3606], ["N", 0.1667, 0.3333, 0.3606], ["N", 0.3333, 0.6667, 0.3606], ["N", 0.3333, 0.1667, 0.3606], ["N", 0.5, 0.5, 0.3606], ["N", 0.6667, 0.8333, 0.3606], ["N", 0.5, 0.0, 0.3606], ["N", 0.6667, 0.3333, 0.3606], ["N", 0.8333, 0.6667, 0.3606], ["N", 0.8333, 0.1667, 0.3606], ["Ga", 0.0, 0.5, 0.3247], ["Ga", 0.1667, 0.8333, 0.3247], ["Ga", 0.0, 0.0, 0.3247], ["Ga", 0.1667, 0.3333, 0.3247], ["Ga", 0.3333, 0.6667, 0.3247], ["Ga", 0.3333, 0.1667, 0.3247], ["Ga", 0.5, 0.5, 0.3247], ["Ga", 0.6667, 0.8333, 0.3247], ["Ga", 0.5, 0.0, 0.3247], ["Ga", 0.6667, 0.3333, 0.3247], ["Ga", 0.8333, 0.6667, 0.3247], ["Ga", 0.8333, 0.1667, 0.3247], ["N", 0.1667, 0.6667, 0.3129], ["N", 0.3333, 1.0, 0.3129], ["N", 0.1667, 0.1667, 0.3129], ["N", 0.3333, 0.5, 0.3129], ["N", 0.5, 0.8333, 0.3129], ["N", 0.5, 0.3333, 0.3129], ["N", 0.6667, 0.6667, 0.3129], ["N", 0.8333, 1.0, 0.3129], ["N", 0.6667, 0.1667, 0.3129], ["N", 0.8333, 0.5, 0.3129], ["N", 0.0, 0.8333, 0.3129], ["N", 1.0, 0.3333, 0.3129], ["H", 0.3333, 1.0, 0.2942], ["H", 0.1667, 0.1667, 0.2942], ["H", 0.3333, 0.5, 0.2942], ["H", 0.5, 0.8333, 0.2942], ["H", 0.6667, 0.6667, 0.2942], ["H", 0.6667, 0.1667, 0.2942], ["H", 0.8333, 0.5, 0.2942], ["H", 0.0, 0.8333, 0.2942], ["H", 1.0, 0.3333, 0.2942], ["Ga", 0.0099, 0.4921, 0.0002], ["Ga", 0.1754, 0.8341, 0.9969], ["Ga", 0.0071, 0.0259, 0.0024], ["Ga", 0.143, 0.3076, 0.9994], ["Ga", 0.3375, 0.6695, 0.9965], ["Ga", 0.3373, 0.1635, 0.9995], ["Ga", 0.4914, 0.4944, 0.9986], ["Ga", 0.6673, 0.8326, 0.0129], ["Ga", 0.529, 0.0039, 0.998], ["Ga", 0.6778, 0.3457, 0.9972], ["Ga", 0.8382, 0.6843, 0.9987], ["Ga", 0.8172, 0.1483, 0.9975], ["N", 0.1717, 0.6674, 0.0106], ["N", 0.3469, 0.9975, 0.0093], ["N", 0.1823, 0.171, 0.0147], ["N", 0.321, 0.4923, 0.0091], ["N", 0.4983, 0.8304, 0.0132], ["N", 0.5054, 0.3359, 0.0102], ["N", 0.6628, 0.6612, 0.0122], ["N", 0.8324, 1.0, 0.0146], ["N", 0.6712, 0.1798, 0.0123], ["N", 0.8449, 0.5141, 0.0093], ["N", 0.0086, 0.8485, 0.0101], ["N", 0.9878, 0.3205, 0.0127], ["Ga", 0.1673, 0.6671, 0.0467], ["Ga", 0.3352, 0.9997, 0.0462], ["Ga", 0.1699, 0.1684, 0.049], ["Ga", 0.3305, 0.4986, 0.0461], ["Ga", 0.494, 0.8332, 0.049], ["Ga", 0.5008, 0.3326, 0.0466], ["Ga", 0.6662, 0.6607, 0.0489], ["Ga", 0.8375, 0.005, 0.0499], ["Ga", 0.6676, 0.1691, 0.0473], ["Ga", 0.8348, 0.5008, 0.0464], ["Ga", 0.0025, 0.8357, 0.0467], ["Ga", 0.9984, 0.3317, 0.0477], ["N", 0.0, 0.5, 0.0595], ["N", 0.1667, 0.8333, 0.0595], ["N", 0.0, 0.0, 0.0595], ["N", 0.1667, 0.3333, 0.0595], ["N", 0.3333, 0.6667, 0.0595], ["N", 0.3333, 0.1667, 0.0595], ["N", 0.5, 0.5, 0.0595], ["N", 0.6667, 0.8333, 0.0595], ["N", 0.5, 0.0, 0.0595], ["N", 0.6667, 0.3333, 0.0595], ["N", 0.8333, 0.6667, 0.0595], ["N", 0.8333, 0.1667, 0.0595], ["Ga", 0.0, 0.5, 0.0954], ["Ga", 0.1667, 0.8333, 0.0954], ["Ga", 0.0, 0.0, 0.0954], ["Ga", 0.1667, 0.3333, 0.0954], ["Ga", 0.3333, 0.6667, 0.0954], ["Ga", 0.3333, 0.1667, 0.0954], ["Ga", 0.5, 0.5, 0.0954], ["Ga", 0.6667, 0.8333, 0.0954], ["Ga", 0.5, 0.0, 0.0954], ["Ga", 0.6667, 0.3333, 0.0954], ["Ga", 0.8333, 0.6667, 0.0954], ["Ga", 0.8333, 0.1667, 0.0954], ["N", 0.1667, 0.6667, 0.1072], ["N", 0.3333, 1.0, 0.1072], ["N", 0.1667, 0.1667, 0.1072], ["N", 0.3333, 0.5, 0.1072], ["N", 0.5, 0.8333, 0.1072], ["N", 0.5, 0.3333, 0.1072], ["N", 0.6667, 0.6667, 0.1072], ["N", 0.8333, 1.0, 0.1072], ["N", 0.6667, 0.1667, 0.1072], ["N", 0.8333, 0.5, 0.1072], ["N", 0.0, 0.8333, 0.1072], ["N", 1.0, 0.3333, 0.1072], ["Ga", 0.1667, 0.6667, 0.1432], ["Ga", 0.3333, 1.0, 0.1432], ["Ga", 0.1667, 0.1667, 0.1432], ["Ga", 0.3333, 0.5, 0.1432], ["Ga", 0.5, 0.8333, 0.1432], ["Ga", 0.5, 0.3333, 0.1432], ["Ga", 0.6667, 0.6667, 0.1432], ["Ga", 0.8333, 1.0, 0.1432], ["Ga", 0.6667, 0.1667, 0.1432], ["Ga", 0.8333, 0.5, 0.1432], ["Ga", 0.0, 0.8333, 0.1432], ["Ga", 1.0, 0.3333, 0.1432], ["N", 0.0, 0.5, 0.1549], ["N", 0.1667, 0.8333, 0.1549], ["N", 0.0, 0.0, 0.1549], ["N", 0.1667, 0.3333, 0.1549], ["N", 0.3333, 0.6667, 0.1549], ["N", 0.3333, 0.1667, 0.1549], ["N", 0.5, 0.5, 0.1549], ["N", 0.6667, 0.8333, 0.1549], ["N", 0.5, 0.0, 0.1549], ["N", 0.6667, 0.3333, 0.1549], ["N", 0.8333, 0.6667, 0.1549], ["N", 0.8333, 0.1667, 0.1549], ["Ga", 0.0, 0.5, 0.1909], ["Ga", 0.1667, 0.8333, 0.1909], ["Ga", 0.0, 0.0, 0.1909], ["Ga", 0.1667, 0.3333, 0.1909], ["Ga", 0.3333, 0.6667, 0.1909], ["Ga", 0.3333, 0.1667, 0.1909], ["Ga", 0.5, 0.5, 0.1909], ["Ga", 0.6667, 0.8333, 0.1909], ["Ga", 0.5, 0.0, 0.1909], ["Ga", 0.6667, 0.3333, 0.1909], ["Ga", 0.8333, 0.6667, 0.1909], ["Ga", 0.8333, 0.1667, 0.1909], ["N", 0.1667, 0.6667, 0.2027], ["N", 0.3333, 1.0, 0.2027], ["N", 0.1667, 0.1667, 0.2027], ["N", 0.3333, 0.5, 0.2027], ["N", 0.5, 0.8333, 0.2027], ["N", 0.5, 0.3333, 0.2027], ["N", 0.6667, 0.6667, 0.2027], ["N", 0.8333, 1.0, 0.2027], ["N", 0.6667, 0.1667, 0.2027], ["N", 0.8333, 0.5, 0.2027], ["N", 0.0, 0.8333, 0.2027], ["N", 1.0, 0.3333, 0.2027], ["H", 0.3333, 1.0, 0.2214], ["H", 0.1667, 0.1667, 0.2214], ["H", 0.3333, 0.5, 0.2214], ["H", 0.5, 0.8333, 0.2214], ["H", 0.6667, 0.6667, 0.2214], ["H", 0.6667, 0.1667, 0.2214], ["H", 0.8333, 0.5, 0.2214], ["H", 0.0, 0.8333, 0.2214], ["H", 1.0, 0.3333, 0.2214], ["O", 0.1543, 0.8153, 0.9631], ["O", 0.1174, 0.336, 0.9169], ["Sr", 0.8691, 0.4301, 0.7389], ["La", 0.777, 0.3871, 0.6253], ["O", 0.7157, 0.0837, 0.8177], ["N", 0.2971, 0.3007, 0.7371], ["Sr", 0.2595, 0.5872, 0.6237], ["Sr", 0.2151, 0.488, 0.7508], ["Sr", 0.6337, 0.7821, 0.9599], ["Sr", 0.8565, 0.7282, 0.6919], ["Sr", 0.8457, 0.2184, 0.8526], ["O", 0.0885, 0.0059, 0.9102], ["Sr", 0.4494, 0.7038, 0.6843], ["O", 0.6747, 0.1535, 0.6733], ["O", 0.3906, 0.7177, 0.964], ["N", 0.6669, 0.0435, 0.9692], ["O", 0.2648, 0.1248, 0.8006], ["O", 0.3825, 0.4605, 0.6187], ["O", 0.4614, 0.0548, 0.9072], ["Sr", 0.0649, 0.9645, 0.9531], ["Sr", 0.2158, 0.5793, 0.9344], ["Sr", 0.8451, 0.1562, 0.7795], ["O", 0.6616, 0.759, 0.9153], ["Sr", 0.761, 0.0006, 0.664], ["La", 0.4333, 0.2818, 0.6212], ["La", 0.149, 0.1357, 0.7685], ["Sr", 0.5995, 0.2153, 0.8113], ["O", 0.3156, 0.1499, 0.9655], ["Sr", 0.0621, 0.7084, 0.639], ["O", 0.0805, 0.6058, 0.7589], ["O", 0.5817, 0.1683, 0.6122], ["N", 0.4557, 0.9334, 0.5563], ["O", 0.6941, 0.3688, 0.9623], ["Sr", 0.9938, 0.3906, 0.6722], ["Sr", 0.7822, 0.9024, 0.8238], ["Sr", 0.7091, 0.5927, 0.5654], ["O", 0.0672, 0.4177, 0.8412], ["O", 0.6979, 0.7998, 0.5461], ["O", 0.0994, 0.3193, 0.7833], ["Sr", 0.6244, 0.6454, 0.6277], ["Sr", 0.9868, 0.759, 0.7681], ["La", 0.1462, 0.1969, 0.8866], ["O", 0.5625, 0.2404, 0.7224], ["O", 0.0546, 0.7749, 0.8669], ["O", 0.1999, 0.622, 0.6638], ["O", 0.7, 0.335, 0.8486], ["Sr", 0.0107, 0.5026, 0.8011], ["N", 0.7746, 0.5623, 0.6538], ["Sr", 0.5026, 0.6019, 0.8838], ["Sr", 0.5284, 0.8873, 0.9151], ["Sr", 0.531, 0.9277, 0.607], ["O", 0.6552, 0.4642, 0.6028], ["Sr", 0.2979, 0.0969, 0.7118], ["O", 0.5274, 0.8208, 0.6467], ["O", 0.6461, 0.7975, 0.5955], ["O", 0.3913, 0.8769, 0.7005], ["O", 0.1652, 0.4075, 0.5487], ["Sr", 0.1223, 0.5881, 0.8743], ["Sr", 0.5533, 0.4025, 0.7481], ["O", 0.4938, 0.5142, 0.9649], ["Sr", 0.5035, 0.247, 0.8796], ["O", 0.9862, 0.7085, 0.8105], ["O", 0.0451, 0.6197, 0.9139], ["N", 0.8589, 0.5174, 0.6664], ["Sr", 0.9862, 0.4507, 0.5639], ["Sr", 0.6185, 0.0599, 0.7159], ["Sr", 0.136, 0.9486, 0.8343], ["O", 0.3713, 0.1579, 0.5514], ["O", 0.4785, 0.4911, 0.5497], ["O", 0.7016, 0.8308, 0.6961], ["O", 0.0471, 0.0268, 0.552], ["Sr", 0.51, 0.1402, 0.9493], ["Sr", 0.838, 0.9899, 0.5709], ["Sr", 0.4714, 0.7007, 0.5627], ["O", 0.0669, 0.9645, 0.7333], ["O", 0.8276, 0.7256, 0.9653], ["O", 0.2997, 0.2056, 0.8577], ["Sr", 0.6157, 0.3328, 0.6822], ["O", 0.1065, 0.8693, 0.6726], ["O", 0.8292, 0.1886, 0.5531], ["O", 0.2309, 0.1115, 0.6059], ["O", 0.0374, 0.4624, 0.9671], ["O", 0.7031, 0.7068, 0.8547], ["N", 0.9726, 0.0678, 0.8548], ["O", 0.7919, 0.6135, 0.734], ["O", 0.8315, 0.1082, 0.7357], ["Sr", 0.151, 0.7074, 0.7026], ["O", 0.0997, 0.7424, 0.5487], ["O", 0.9977, 0.4839, 0.6097], ["O", 0.8988, 0.9546, 0.7814], ["O", 0.7461, 0.4149, 0.5471], ["O", 0.4606, 0.3916, 0.9081], ["Sr", 0.8097, 0.8789, 0.7393], ["Sr", 0.8348, 0.5966, 0.8447], ["Sr", 0.6047, 0.1942, 0.5664], ["Sr", 0.6498, 0.5252, 0.9362], ["Sr", 0.9478, 0.5994, 0.9524], ["Sr", 0.2939, 0.3249, 0.9449], ["O", 0.7725, 0.3429, 0.7799], ["Sr", 0.8731, 0.8516, 0.8858], ["Sr", 0.201, 0.8684, 0.9035], ["O", 0.0078, 0.1696, 0.6697], ["Sr", 0.4107, 0.9699, 0.6588], ["Sr", 0.9181, 0.2443, 0.9455], ["O", 0.3827, 0.1842, 0.6627], ["O", 0.3485, 0.699, 0.8947], ["O", 0.2779, 0.8192, 0.6109], ["La", 0.2447, 0.93, 0.574], ["Sr", 0.2518, 0.2691, 0.5684], ["N", 0.0271, 0.1547, 0.974], ["Sr", 0.1354, 0.0744, 0.6505], ["Sr", 0.0505, 0.207, 0.7133], ["O", 0.0694, 0.44, 0.7136], ["Sr", 0.175, 0.2785, 0.8264]]}, "structure_after_r2scan": {"lattice_angstrom": [[9.567, 5.524, 0.0], [-9.567, 5.524, 0.0], [0.0, 0.0, 54.42]], "sites_fractional": [["Ga", 0.001, 0.5004, 0.5068], ["Ga", 0.1544, 0.8197, 0.5176], ["Ga", 0.0092, 0.0063, 0.5192], ["Ga", 0.1634, 0.3421, 0.5173], ["Ga", 0.3343, 0.6656, 0.5102], ["Ga", 0.3377, 0.1631, 0.5185], ["Ga", 0.4941, 0.4941, 0.5163], ["Ga", 0.6768, 0.8322, 0.5153], ["Ga", 0.4814, 0.9785, 0.5222], ["Ga", 0.6747, 0.3426, 0.516], ["Ga", 0.8365, 0.6706, 0.5082], ["Ga", 0.8244, 0.1643, 0.5192], ["N", 0.1687, 0.6669, 0.5021], ["N", 0.324, 0.9891, 0.5057], ["N", 0.1733, 0.1756, 0.5061], ["N", 0.3319, 0.4982, 0.5028], ["N", 0.5057, 0.8322, 0.5044], ["N", 0.502, 0.3319, 0.5046], ["N", 0.6636, 0.6592, 0.5027], ["N", 0.84, 0.0058, 0.5053], ["N", 0.657, 0.1622, 0.5066], ["N", 0.8367, 0.5041, 0.501], ["N", 0.0016, 0.8387, 0.5034], ["N", 0.992, 0.3282, 0.5037], ["Ga", 0.1685, 0.6697, 0.466], ["Ga", 0.3334, 0.9995, 0.4696], ["Ga", 0.1685, 0.1678, 0.4696], ["Ga", 0.3331, 0.498, 0.4672], ["Ga", 0.5029, 0.8366, 0.468], ["Ga", 0.4994, 0.3321, 0.4687], ["Ga", 0.6638, 0.6655, 0.467], ["Ga", 0.8358, 0.0021, 0.4691], ["Ga", 0.6644, 0.1646, 0.4699], ["Ga", 0.8309, 0.4986, 0.4654], ["Ga", 0.0031, 0.8375, 0.4675], ["Ga", 0.9987, 0.3285, 0.4674], ["N", 0.0, 0.5, 0.4561], ["N", 0.1667, 0.8333, 0.4561], ["N", 0.0, 0.0, 0.4561], ["N", 0.1667, 0.3333, 0.4561], ["N", 0.3333, 0.6667, 0.4561], ["N", 0.3333, 0.1667, 0.4561], ["N", 0.5, 0.5, 0.4561], ["N", 0.6667, 0.8333, 0.4561], ["N", 0.5, 0.0, 0.4561], ["N", 0.6667, 0.3333, 0.4561], ["N", 0.8333, 0.6667, 0.4561], ["N", 0.8333, 0.1667, 0.4561], ["Ga", 0.0, 0.5, 0.4201], ["Ga", 0.1667, 0.8333, 0.4201], ["Ga", 0.0, 0.0, 0.4201], ["Ga", 0.1667, 0.3333, 0.4201], ["Ga", 0.3333, 0.6667, 0.4201], ["Ga", 0.3333, 0.1667, 0.4201], ["Ga", 0.5, 0.5, 0.4201], ["Ga", 0.6667, 0.8333, 0.4201], ["Ga", 0.5, 0.0, 0.4201], ["Ga", 0.6667, 0.3333, 0.4201], ["Ga", 0.8333, 0.6667, 0.4201], ["Ga", 0.8333, 0.1667, 0.4201], ["N", 0.1667, 0.6667, 0.4084], ["N", 0.3333, 1.0, 0.4084], ["N", 0.1667, 0.1667, 0.4084], ["N", 0.3333, 0.5, 0.4084], ["N", 0.5, 0.8333, 0.4084], ["N", 0.5, 0.3333, 0.4084], ["N", 0.6667, 0.6667, 0.4084], ["N", 0.8333, 1.0, 0.4084], ["N", 0.6667, 0.1667, 0.4084], ["N", 0.8333, 0.5, 0.4084], ["N", 0.0, 0.8333, 0.4084], ["N", 1.0, 0.3333, 0.4084], ["Ga", 0.1667, 0.6667, 0.3724], ["Ga", 0.3333, 1.0, 0.3724], ["Ga", 0.1667, 0.1667, 0.3724], ["Ga", 0.3333, 0.5, 0.3724], ["Ga", 0.5, 0.8333, 0.3724], ["Ga", 0.5, 0.3333, 0.3724], ["Ga", 0.6667, 0.6667, 0.3724], ["Ga", 0.8333, 1.0, 0.3724], ["Ga", 0.6667, 0.1667, 0.3724], ["Ga", 0.8333, 0.5, 0.3724], ["Ga", 0.0, 0.8333, 0.3724], ["Ga", 1.0, 0.3333, 0.3724], ["N", 0.0, 0.5, 0.3606], ["N", 0.1667, 0.8333, 0.3606], ["N", 0.0, 0.0, 0.3606], ["N", 0.1667, 0.3333, 0.3606], ["N", 0.3333, 0.6667, 0.3606], ["N", 0.3333, 0.1667, 0.3606], ["N", 0.5, 0.5, 0.3606], ["N", 0.6667, 0.8333, 0.3606], ["N", 0.5, 0.0, 0.3606], ["N", 0.6667, 0.3333, 0.3606], ["N", 0.8333, 0.6667, 0.3606], ["N", 0.8333, 0.1667, 0.3606], ["Ga", 0.0, 0.5, 0.3247], ["Ga", 0.1667, 0.8333, 0.3247], ["Ga", 0.0, 0.0, 0.3247], ["Ga", 0.1667, 0.3333, 0.3247], ["Ga", 0.3333, 0.6667, 0.3247], ["Ga", 0.3333, 0.1667, 0.3247], ["Ga", 0.5, 0.5, 0.3247], ["Ga", 0.6667, 0.8333, 0.3247], ["Ga", 0.5, 0.0, 0.3247], ["Ga", 0.6667, 0.3333, 0.3247], ["Ga", 0.8333, 0.6667, 0.3247], ["Ga", 0.8333, 0.1667, 0.3247], ["N", 0.1667, 0.6667, 0.3129], ["N", 0.3333, 1.0, 0.3129], ["N", 0.1667, 0.1667, 0.3129], ["N", 0.3333, 0.5, 0.3129], ["N", 0.5, 0.8333, 0.3129], ["N", 0.5, 0.3333, 0.3129], ["N", 0.6667, 0.6667, 0.3129], ["N", 0.8333, 1.0, 0.3129], ["N", 0.6667, 0.1667, 0.3129], ["N", 0.8333, 0.5, 0.3129], ["N", 0.0, 0.8333, 0.3129], ["N", 1.0, 0.3333, 0.3129], ["H", 0.3333, 1.0, 0.2942], ["H", 0.1667, 0.1667, 0.2942], ["H", 0.3333, 0.5, 0.2942], ["H", 0.5, 0.8333, 0.2942], ["H", 0.6667, 0.6667, 0.2942], ["H", 0.6667, 0.1667, 0.2942], ["H", 0.8333, 0.5, 0.2942], ["H", 0.0, 0.8333, 0.2942], ["H", 1.0, 0.3333, 0.2942], ["Ga", 0.008, 0.4915, 0.0002], ["Ga", 0.1709, 0.8308, 0.9971], ["Ga", 0.0075, 0.0268, 0.0016], ["Ga", 0.1433, 0.3071, 0.9993], ["Ga", 0.3325, 0.6663, 0.9976], ["Ga", 0.3362, 0.1613, 0.9989], ["Ga", 0.4885, 0.4945, 0.9983], ["Ga", 0.6667, 0.8351, 0.0094], ["Ga", 0.5244, 0.0031, 0.9987], ["Ga", 0.6729, 0.342, 0.9968], ["Ga", 0.8334, 0.6845, 0.9982], ["Ga", 0.8103, 0.1475, 0.9992], ["N", 0.1678, 0.6656, 0.0112], ["N", 0.3433, 0.9951, 0.0094], ["N", 0.1819, 0.1699, 0.0146], ["N", 0.3187, 0.4906, 0.0097], ["N", 0.4968, 0.8294, 0.0133], ["N", 0.5029, 0.3354, 0.01], ["N", 0.6598, 0.6621, 0.0118], ["N", 0.833, 0.0001, 0.0144], ["N", 0.6664, 0.1793, 0.0132], ["N", 0.8416, 0.5128, 0.0087], ["N", 0.0055, 0.8474, 0.0098], ["N", 0.9856, 0.3183, 0.0124], ["Ga", 0.1671, 0.6671, 0.047], ["Ga", 0.3348, 0.9993, 0.0461], ["Ga", 0.1698, 0.1682, 0.0489], ["Ga", 0.3303, 0.4982, 0.0462], ["Ga", 0.4959, 0.833, 0.0488], ["Ga", 0.5004, 0.3326, 0.0464], ["Ga", 0.6657, 0.6626, 0.0483], ["Ga", 0.8361, 0.0031, 0.0496], ["Ga", 0.6667, 0.1691, 0.0479], ["Ga", 0.8342, 0.5009, 0.046], ["Ga", 0.0019, 0.8358, 0.0464], ["Ga", 0.9982, 0.3313, 0.0476], ["N", 0.0, 0.5, 0.0595], ["N", 0.1667, 0.8333, 0.0595], ["N", 0.0, 0.0, 0.0595], ["N", 0.1667, 0.3333, 0.0595], ["N", 0.3333, 0.6667, 0.0595], ["N", 0.3333, 0.1667, 0.0595], ["N", 0.5, 0.5, 0.0595], ["N", 0.6667, 0.8333, 0.0595], ["N", 0.5, 0.0, 0.0595], ["N", 0.6667, 0.3333, 0.0595], ["N", 0.8333, 0.6667, 0.0595], ["N", 0.8333, 0.1667, 0.0595], ["Ga", 0.0, 0.5, 0.0954], ["Ga", 0.1667, 0.8333, 0.0954], ["Ga", 0.0, 0.0, 0.0954], ["Ga", 0.1667, 0.3333, 0.0954], ["Ga", 0.3333, 0.6667, 0.0954], ["Ga", 0.3333, 0.1667, 0.0954], ["Ga", 0.5, 0.5, 0.0954], ["Ga", 0.6667, 0.8333, 0.0954], ["Ga", 0.5, 0.0, 0.0954], ["Ga", 0.6667, 0.3333, 0.0954], ["Ga", 0.8333, 0.6667, 0.0954], ["Ga", 0.8333, 0.1667, 0.0954], ["N", 0.1667, 0.6667, 0.1072], ["N", 0.3333, 1.0, 0.1072], ["N", 0.1667, 0.1667, 0.1072], ["N", 0.3333, 0.5, 0.1072], ["N", 0.5, 0.8333, 0.1072], ["N", 0.5, 0.3333, 0.1072], ["N", 0.6667, 0.6667, 0.1072], ["N", 0.8333, 1.0, 0.1072], ["N", 0.6667, 0.1667, 0.1072], ["N", 0.8333, 0.5, 0.1072], ["N", 0.0, 0.8333, 0.1072], ["N", 1.0, 0.3333, 0.1072], ["Ga", 0.1667, 0.6667, 0.1432], ["Ga", 0.3333, 1.0, 0.1432], ["Ga", 0.1667, 0.1667, 0.1432], ["Ga", 0.3333, 0.5, 0.1432], ["Ga", 0.5, 0.8333, 0.1432], ["Ga", 0.5, 0.3333, 0.1432], ["Ga", 0.6667, 0.6667, 0.1432], ["Ga", 0.8333, 1.0, 0.1432], ["Ga", 0.6667, 0.1667, 0.1432], ["Ga", 0.8333, 0.5, 0.1432], ["Ga", 0.0, 0.8333, 0.1432], ["Ga", 1.0, 0.3333, 0.1432], ["N", 0.0, 0.5, 0.1549], ["N", 0.1667, 0.8333, 0.1549], ["N", 0.0, 0.0, 0.1549], ["N", 0.1667, 0.3333, 0.1549], ["N", 0.3333, 0.6667, 0.1549], ["N", 0.3333, 0.1667, 0.1549], ["N", 0.5, 0.5, 0.1549], ["N", 0.6667, 0.8333, 0.1549], ["N", 0.5, 0.0, 0.1549], ["N", 0.6667, 0.3333, 0.1549], ["N", 0.8333, 0.6667, 0.1549], ["N", 0.8333, 0.1667, 0.1549], ["Ga", 0.0, 0.5, 0.1909], ["Ga", 0.1667, 0.8333, 0.1909], ["Ga", 0.0, 0.0, 0.1909], ["Ga", 0.1667, 0.3333, 0.1909], ["Ga", 0.3333, 0.6667, 0.1909], ["Ga", 0.3333, 0.1667, 0.1909], ["Ga", 0.5, 0.5, 0.1909], ["Ga", 0.6667, 0.8333, 0.1909], ["Ga", 0.5, 0.0, 0.1909], ["Ga", 0.6667, 0.3333, 0.1909], ["Ga", 0.8333, 0.6667, 0.1909], ["Ga", 0.8333, 0.1667, 0.1909], ["N", 0.1667, 0.6667, 0.2027], ["N", 0.3333, 1.0, 0.2027], ["N", 0.1667, 0.1667, 0.2027], ["N", 0.3333, 0.5, 0.2027], ["N", 0.5, 0.8333, 0.2027], ["N", 0.5, 0.3333, 0.2027], ["N", 0.6667, 0.6667, 0.2027], ["N", 0.8333, 1.0, 0.2027], ["N", 0.6667, 0.1667, 0.2027], ["N", 0.8333, 0.5, 0.2027], ["N", 0.0, 0.8333, 0.2027], ["N", 1.0, 0.3333, 0.2027], ["H", 0.3333, 1.0, 0.2214], ["H", 0.1667, 0.1667, 0.2214], ["H", 0.3333, 0.5, 0.2214], ["H", 0.5, 0.8333, 0.2214], ["H", 0.6667, 0.6667, 0.2214], ["H", 0.6667, 0.1667, 0.2214], ["H", 0.8333, 0.5, 0.2214], ["H", 0.0, 0.8333, 0.2214], ["H", 1.0, 0.3333, 0.2214], ["O", 0.1422, 0.8052, 0.9637], ["O", 0.1035, 0.3319, 0.9173], ["Sr", 0.7989, 0.3667, 0.7389], ["La", 0.7527, 0.3794, 0.6239], ["O", 0.6439, 0.0328, 0.8192], ["N", 0.2156, 0.2376, 0.7365], ["Sr", 0.2373, 0.5756, 0.6245], ["Sr", 0.1552, 0.4329, 0.7492], ["Sr", 0.6077, 0.7806, 0.9547], ["Sr", 0.8099, 0.6914, 0.6937], ["Sr", 0.7886, 0.1867, 0.8506], ["O", 0.0702, 0.9859, 0.9081], ["Sr", 0.3994, 0.6584, 0.6863], ["O", 0.5948, 0.0813, 0.6761], ["O", 0.3747, 0.7082, 0.9652], ["N", 0.6683, 0.0404, 0.9715], ["O", 0.2093, 0.09, 0.8038], ["O", 0.3506, 0.4386, 0.6138], ["O", 0.4393, 0.0233, 0.9027], ["Sr", 0.0574, 0.9546, 0.952], ["Sr", 0.2123, 0.5841, 0.9336], ["Sr", 0.787, 0.1099, 0.7815], ["O", 0.6264, 0.7431, 0.9114], ["Sr", 0.704, 0.9529, 0.6652], ["La", 0.4031, 0.2564, 0.6223], ["La", 0.0876, 0.0867, 0.7696], ["Sr", 0.5368, 0.1731, 0.81], ["O", 0.3178, 0.1401, 0.9649], ["Sr", 0.0239, 0.6788, 0.6416], ["O", 0.0201, 0.5609, 0.7547], ["O", 0.5571, 0.1594, 0.6116], ["N", 0.4429, 0.9287, 0.5559], ["O", 0.6865, 0.3535, 0.962], ["Sr", 0.9551, 0.3534, 0.6707], ["Sr", 0.716, 0.8571, 0.8241], ["Sr", 0.7055, 0.5895, 0.5662], ["O", 0.0021, 0.3852, 0.8394], ["O", 0.6978, 0.8035, 0.5473], ["O", 0.0413, 0.2725, 0.7831], ["Sr", 0.5927, 0.6234, 0.6273], ["Sr", 0.9123, 0.6995, 0.7646], ["La", 0.091, 0.1764, 0.8871], ["O", 0.4965, 0.1944, 0.7222], ["O", 0.0092, 0.7382, 0.8641], ["O", 0.1555, 0.5847, 0.6648], ["O", 0.6344, 0.2924, 0.848], ["Sr", 0.9639, 0.4654, 0.7986], ["N", 0.732, 0.5293, 0.6546], ["Sr", 0.4473, 0.5364, 0.8814], ["Sr", 0.524, 0.8703, 0.891], ["Sr", 0.5029, 0.9189, 0.6108], ["O", 0.6229, 0.4488, 0.6014], ["Sr", 0.225, 0.0425, 0.7114], ["O", 0.472, 0.7676, 0.6468], ["O", 0.6358, 0.8053, 0.5979], ["O", 0.3292, 0.8172, 0.7036], ["O", 0.1605, 0.4035, 0.5486], ["Sr", 0.0789, 0.5538, 0.8733], ["Sr", 0.4794, 0.3688, 0.7437], ["O", 0.4822, 0.5077, 0.9647], ["Sr", 0.4501, 0.219, 0.8786], ["O", 0.9223, 0.6582, 0.8077], ["O", 0.027, 0.6101, 0.9137], ["N", 0.8148, 0.4791, 0.6662], ["Sr", 0.9774, 0.4418, 0.5647], ["Sr", 0.544, 0.0048, 0.719], ["Sr", 0.0495, 0.8804, 0.8278], ["O", 0.3622, 0.1607, 0.5521], ["O", 0.4784, 0.4996, 0.5495], ["O", 0.6532, 0.7903, 0.6976], ["O", 0.0393, 0.0084, 0.5522], ["Sr", 0.5013, 0.1172, 0.9459], ["Sr", 0.8396, 0.9902, 0.5732], ["Sr", 0.4728, 0.7105, 0.5644], ["O", 0.9877, 0.9049, 0.7333], ["O", 0.8177, 0.7226, 0.9647], ["O", 0.2805, 0.2922, 0.8624], ["Sr", 0.5688, 0.2822, 0.6817], ["O", 0.0765, 0.8458, 0.6747], ["O", 0.8245, 0.182, 0.553], ["O", 0.205, 0.095, 0.6049], ["O", 0.0358, 0.4628, 0.9672], ["O", 0.6587, 0.6697, 0.8545], ["N", 0.9169, 0.0355, 0.8554], ["O", 0.7294, 0.5558, 0.7328], ["O", 0.7621, 0.0597, 0.7383], ["Sr", 0.0911, 0.6475, 0.7068], ["O", 0.0865, 0.7394, 0.5481], ["O", 0.9767, 0.4708, 0.609], ["O", 0.8471, 0.911, 0.784], ["O", 0.7403, 0.4101, 0.5474], ["O", 0.4576, 0.367, 0.9106], ["Sr", 0.733, 0.8292, 0.7416], ["Sr", 0.7767, 0.5473, 0.8426], ["Sr", 0.5911, 0.1872, 0.5669], ["Sr", 0.6395, 0.5142, 0.9369], ["Sr", 0.9364, 0.591, 0.9528], ["Sr", 0.2851, 0.3115, 0.9448], ["O", 0.7284, 0.298, 0.7818], ["Sr", 0.8401, 0.8168, 0.8846], ["Sr", 0.1758, 0.8452, 0.8998], ["O", 0.9529, 0.1238, 0.6689], ["Sr", 0.3436, 0.9159, 0.6625], ["Sr", 0.9118, 0.2418, 0.9475], ["O", 0.3376, 0.1496, 0.6615], ["O", 0.3139, 0.6692, 0.8888], ["O", 0.2496, 0.8122, 0.6128], ["La", 0.22, 0.9295, 0.5748], ["Sr", 0.271, 0.3002, 0.5714], ["N", 0.0394, 0.1568, 0.9731], ["Sr", 0.0901, 0.0398, 0.6495], ["Sr", 0.9733, 0.1436, 0.7136], ["O", 0.9994, 0.3792, 0.713], ["Sr", 0.1298, 0.2569, 0.8263]]}, "definitions": "The barrier for holes is the channel's valence edge less the insulator's, and that for electrons is the insulator's conduction edge less the channel's. By our own rule, the glass's valence edge passes over one filled level for every 20 anions, which in oxides usually puts it 0.2 to 0.7 eV under the highest, and with nitrogen can put it further. Its conduction edge passes over up to as many empty levels that are spread over fewer than ten atoms.", "notes_on_the_results": {"known_limit": "Against 12 measured cases on GaN and SiC, ten of this method's conduction edges were within about 0.8 eV, as often high as low. MgO's was about 3 eV too low, and that of an oxide of Al and Ti 1.5 eV too high. So a change in the barrier for electrons between insulators was no better than predicting none. ", "why_null": "Most of this design's stacks have no gap, so charge can cross their interfaces and pin the line-up. The mean barriers are left null, as are those of each stack with no gap."}, "run_times": ["r²SCAN and HSE06 on the channel's crystal (4 atoms): 11 s on 16 vCPUs (Intel Xeon).", "melt, quench and vibrations of the glass with PET-MAD, 6 runs (100 atoms): 1,934 to 2,288 s each on 4 vCPUs (AMD EPYC).", "r²SCAN relaxation of the glass in the DFT code, 5 runs (100 atoms): 324 to 1,024 s each on 16 vCPUs (Intel Xeon).", "levels of the glass in the DFT code, once with HSE06 and twice with dielectric-dependent PBE0, 5 runs (100 atoms): 386 to 918 s each on 16 vCPUs (AMD EPYC, Intel Xeon).", "r²SCAN relaxation of the glass in the DFT code, with no result: 416 s on 16 vCPUs (Intel Xeon).", "melt and quench of the insulator on the channel with PET-MAD, 10 runs (282 atoms): 1,348 to 2,188 s each on 16 vCPUs (AMD EPYC).", "r²SCAN relaxation of the stack in the DFT code, 10 runs (372 atoms): 575 to 3,133 s each on 16 vCPUs (Intel Xeon)."]}